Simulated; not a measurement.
{"formula": "YRh2Ga3", "space_group": "Cmcm", "property": "plasma frequency and Fermi velocity", "method": {"name": "r²SCAN", "program": "The DFT code and BoltzTraP2 26.3.1", "known_error": "In our tests on 28 metals, its plasma frequencies missed the measured ones by 13% in the median and were mostly too high, most of all in the magnets Fe and FeSn, at 1.7 and 2.6 times the measured."}, "notes": ["BoltzTraP2 interpolated the bands from 441 irreducible k-points. The sums over the Fermi surface are at 300 K, without spin–orbit coupling. The plasma frequency is Drude's, unscreened. All electrons are taken to have one mean free path λ, which isn't calculated. Correlations that make electrons heavier are left out."], "structure": {"cell": {"a": 9.279, "b": 7.853, "c": 5.65}, "sites": [["Y", "4c", 0, 0.1424, 0.25], ["Rh", "8e", 0.278, 0, 0], ["Ga", "4c", 0, 0.5214, 0.25], ["Ga", "8g", 0.1663, 0.7797, 0.25]], "relaxed_in": "r²SCAN", "starting_structure": "a calculated one from the Alexandria database"}, "values": {"plasma_frequency_eV": 4.19, "rms_fermi_velocity_1e5_m_per_s": 5.6, "resistivity_times_mean_free_path_1e-16_ohm_m2": 16.5, "lowest_plasma_frequency_eV": 3.6, "highest_plasma_frequency_eV": 4.72, "resistivity_times_mean_free_path_along_best_axis_1e-16_ohm_m2": 13.3, "resistivity_times_mean_free_path_along_worst_axis_1e-16_ohm_m2": 21.1}, "ground_state": {"method": "r²SCAN", "program": "dft", "energy_above_hull_meV_per_atom": 46, "magnetic_order": "none"}, "notes_on_the_results": {"notes": ["The plasma frequency is 4.72 eV along b, 4.17 along a and 3.60 along c, with a root mean square of 4.19. On their own k-mesh, these sums have 0.37 states per eV and atom at the Fermi level.", "The resistivity times λ is 13.3 × 10⁻¹⁶ Ω m² along b, 17.0 along a and 21.1 along c, with a harmonic mean of 16.5."]}, "run_times": {"this_property": ["r²SCAN single point with band energies, 5 runs (12 atoms, 240 k-points): from 10 s (bands at 75 k-points) to 33 s (bands at 320 k-points) on 16 vCPUs, summing to 1.8 min.", "BoltzTraP2, band interpolation and Boltzmann transport, 3 runs (12 atoms, 7 bands): from 4 s (75 irreducible k-points) to 4 s (441 irreducible k-points) on 4 vCPUs (Intel Xeon), summing to 12 s.", "Together these used 29 vCPU-minutes."]}}